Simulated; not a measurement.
{"formula": "K2WBr4F2", "space_group": "C2/m", "property": "altermagnetism and spin splitting", "method": {"name": "r²SCAN+U+rVV10 (U = 3 eV on W)", "program": "dft", "known_error": "Its classing of a given order agreed with a second analysis for all 137 antiferromagnets in our tests, so it is as sure as the calculated order and structure."}, "notes": ["In the calculated order, spins are opposed in half of the W–W pairs at 6.81 Å and in half at 6.85 Å. The real crystal's pattern can be another.", "The values leave out spin–orbit coupling.", "The remaining notes are on the crystal's structure and ground state.", "The magnetic orders were compared without spin–orbit coupling, which is strong on W, and can change which is lowest.", "r²SCAN+U+rVV10 can choose the wrong magnetic order, or give one to a crystal that really has none."], "caution": "The crystal's structure or ground state is in some doubt; see the notes after the results.", "structure": {"cell": {"a": 11.559, "b": 7.354, "c": 7.235, "beta": 129.29}, "sites": [["K", "4i", 0.2534, 0, 0.6965], ["W", "2a", 0, 0, 0], ["Br", "8j", 0.0362, 0.2465, 0.7894], ["F", "4i", 0.2107, 0, 0.2761]], "relaxed_in": "r²SCAN+U+rVV10 (U = 3 eV on W)", "starting_structure": "a calculated one from the Alexandria database"}, "values": {"is_altermagnet": false, "largest_spin_moment_within_a_sphere_μB": 0.86}, "ground_state": {"method": "r²SCAN+U+rVV10", "program": "dft", "energy_above_hull_meV_per_atom": 11, "magnetic_order": "antiferromagnetic"}, "notes_on_the_results": {"notes": ["It isn't an altermagnet, since a translation takes one spin's atoms to the other's, which makes the two spins' bands the same at every k-point. None of the orders that were searched is one.", "The remaining notes are on the crystal's structure and ground state.", "The crystal's relaxation moved far from the starting structure.", "The lowest calculated mixture of competing phases rests on the fitted energy of W, with which that metal's compounds are usually off by 0.1 eV for each of its atoms, and seldom by over 0.3. Alloys and other metal-rich compounds of W are left out in r²SCAN+U+rVV10, and one of them might lower the mixture.", "The gap in r²SCAN+U+rVV10 may be too narrow, but a U on Mo or W can also open a gap in a crystal that is really a metal."]}}